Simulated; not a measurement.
{"formula": "Bi2Rh2O7", "space_group": "Fd-3m", "property": "relaxed structure and formation energy", "method": {"name": "r²SCAN", "program": "dft", "known_error": "On oxides and halides in our tests, it missed measured formation enthalpies by 0.07 eV per atom and volumes by 1% on average. Its competing phases and elements may have used any of our builds. Put on one zero, their energies agreed within 0.13 meV per atom in nine of ten, but about one magnetic run in fifty ended in another state."}, "notes": ["A learned potential took the relaxation's first steps, and DFT finished it. No distortion of lower symmetry was looked for, except any that an order of spins or orbitals brings, so the crystal may be unstable against one.", "The values with spin–orbit coupling rest on a further run, with no atom moved and the spins started along c. All the others leave it out. In our tests on four compounds of Pb, formation energies lay 0.12 eV per atom below measured enthalpies on average without the coupling, and 0.03 below with it.", "The hull is built from a list of measured and predicted phases of these elements, in the same method. Most of those were relaxed by a learned potential and then loosely by DFT, which in a few left the potential's cell as it was.", "In our tests the cohesive energies of 22 transition metals missed by 0.4 eV per atom on average, and a compound carries its elements' errors in proportion.", "Without spin–orbit coupling, which lowers free atoms of Tl, Pb, Bi and Po, the cohesive energy is too high.", "The states at the Fermi level are averaged over about 0.1 eV.", "A label such as O1 counts that element's sites, in the structure's order.", "The formation energy is relative to rhombohedral Bi, fcc Rh and O₂ molecules.", "Our list of phases has no other structure of this formula, so none was compared.", "The relaxed crystal is itself among the listed phases, one from the Materials Project.", "Without a U, r²SCAN can turn an insulating oxide or halide with moments into a metal.", "r²SCAN can give a metal moments that are too large, or that the real one lacks, and can choose the wrong order."], "caution": "Some of these results are doubtful; see the notes after them.", "structure": {"origin_choice": 2, "cell": {"a": 10.274}, "sites": [["Bi", "16c", 0, 0, 0], ["Rh", "16d", 0.5, 0.5, 0.5], ["O", "8a", 0.125, 0.125, 0.125], ["O", "48f", 0.4187, 0.125, 0.125]], "relaxed_in": "r²SCAN", "before_relaxation": {"source": "a calculated one from the Materials Project", "space_group": "Fd-3m", "origin_choice": 2, "cell": {"a": 10.271}, "sites": [["Bi", "16c", 0, 0, 0], ["Rh", "16d", 0.5, 0.5, 0.5], ["O", "8a", 0.125, 0.125, 0.125], ["O", "48f", 0.4183, 0.125, 0.125]]}}, "values": {"formation_energy_eV_per_atom": -1.126, "energy_above_hull_meV_per_atom": 0, "cohesive_energy_eV_per_atom": 4.34, "band_gap_eV": 0.0, "states_at_fermi_level_per_eV_per_atom": 0.46, "unenhanced_sommerfeld_coefficient_mJ_per_K2_per_mol_of_atoms": 1.07, "density_g_per_cm3": 9.01, "volume_Å3_per_atom": 12.33, "magnetic_order": "ferromagnetic", "kind_of_order_is_decided_in_this_method": false, "net_moment_μB_per_formula_unit": 0.36, "formation_energy_with_spin_orbit_eV_per_atom": -1.041, "band_gap_with_spin_orbit_eV": 0.0, "states_at_fermi_level_with_spin_orbit_per_eV_per_atom": 0.46, "dimensions_of_bonding": 3, "is_polar": false, "nearest_neighbours_Å": {"Rh–O": 2.0, "Bi–O": 2.22}, "neighbours": {"Bi": "8 O (2 at 2.22 and 6 at 2.51 Å, the nearest two 180° apart)", "Rh": "6 O at 2.00 Å [RhO₆ octahedron, angles 83 to 97°]", "O1": "4 Bi at 2.22 Å", "O2": "2 Rh at 2.00 Å (131° apart) and 2 Bi at 2.51 Å"}, "shortest_distances_of_other_pairs_Å": {"Bi–Bi": 3.63, "Bi–Rh": 3.63, "Rh–Rh": 3.63}, "lowest_mixture_of_other_formulas": [{"formula": "Bi12Rh12O41", "space_group": "Imm2", "share_of_atoms": 0.657, "formation_energy_eV_per_atom": -1.131, "structure_is_from": "the Materials Project"}, {"formula": "Bi3Rh3O11", "space_group": "Pn-3", "share_of_atoms": 0.343, "formation_energy_eV_per_atom": -1.107, "structure_is_by_analogy": true}], "energy_above_that_mixture_meV_per_atom": -4}, "notes_on_the_results": {"notes": ["Through its 8 O, Bi shares edges with 6 Bi and 6 Rh. Through its 6 O, Rh shares edges with 6 Bi, and corners with 6 Rh (Rh–O–Rh 131°).", "The magnetic order is undecided, since the lowest states are too close to rank with confidence."]}, "run_times": {"relaxation_and_ground_state": ["The learned potential PET-MAD, first guess at the structure, which DFT may not use (22 atoms): 12 s on 4 vCPUs (Intel Xeon).", "r²SCAN single point, 6 runs (22 atoms): from 10 s (5×5×5 k-mesh, light settings) to 17 s (128 k-points, spin-polarised, light settings) on 4 vCPUs (AMD EPYC), summing to 90 s.", "r²SCAN single point, 4 runs (spin-polarised): from 10 s (22 atoms, 7×7×7 k-mesh) to 26 s (44 atoms, 64 k-points, light settings) on 16 vCPUs (AMD EPYC), summing to 82 s.", "r²SCAN relaxation (22 atoms, 5×5×5 k-mesh, spin-polarised, 4 steps): 11 s on 16 vCPUs (AMD EPYC).", "r²SCAN single point with band energies, 2 runs (22 atoms, 7×7×7 k-mesh, spin-polarised): 11 s (bands at 9 k-points) and 18 s (bands at 47 k-points) on 16 vCPUs (AMD EPYC).", "r²SCAN single point with density of states (22 atoms, 4×4×4 k-mesh, 8×8×8 k-mesh for the density of states, spin-polarised): 13 s on 16 vCPUs (AMD EPYC).", "r²SCAN+SOC single point with density of states (22 atoms, 4×4×4 k-mesh, 8×8×8 k-mesh for the density of states): 47 s on 16 vCPUs (AMD EPYC).", "Together these used 55 vCPU-minutes."]}}